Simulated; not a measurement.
{"formula": "CuHF3", "space_group": "P2_1/c", "property": "magnetic ground state among collinear orders", "method": {"name": "r²SCAN+U (U = 3 eV on Cu)", "program": "dft", "known_error": "It can choose the wrong order, or give one to a crystal that really has none, and on three antiferromagnets of divalent Cu in our tests, r²SCAN with a U made the strongest coupling 1.3 to 1.9 times the measured one. Its competing phases and elements may have used any of our builds. Put on one zero, their energies agreed within 0.13 meV per atom in nine of ten, but about one magnetic run in fifty ended in another state."}, "notes": ["The moments are spins alone, and a site's is that within a sphere whose radius is about 0.4 of its atom's shortest bond.", "A label such as F2 counts that element's sites, in the structure's order.", "In our tests on five chlorides and bromides, the gap in r²SCAN with a U was up to 1.5 eV too narrow. We have tested no fluoride, whose gap may be several eV too narrow."], "caution": "Some of these results are doubtful; see the notes after them.", "structure": {"cell": {"a": 5.361, "b": 5.568, "c": 6.935, "beta": 92.93}, "sites": [["Cu", "4e", 0.1039, 0.242, 0.0958], ["H", "4e", 0.4094, 0.7321, 0.4021], ["F", "4e", 0.0926, 0.1031, 0.3469], ["F", "4e", 0.2248, 0.615, 0.4627], ["F", "4e", 0.4463, 0.1668, 0.6514]], "relaxed_in": "r²SCAN+U (U = 3 eV on Cu)", "starting_structure": "a calculated one from the Alexandria database"}, "values": {"magnetic_order": "antiferromagnetic", "kind_of_order_is_decided_in_this_method": true, "net_moment_μB_per_formula_unit": 0.0, "site_moments_μB": {"Cu": [0.8, -0.8], "F2": [0.04, -0.04]}, "list_of_orders": [{"order": "the ground state's order (spins opposed in all of the Cu–Cu pairs at 3.18 Å, all at 3.33 Å, all at 3.47 Å and all at 5.26 Å)", "energy_meV_per_magnetic_atom": -8.5}, {"order": "spins opposed in all of the Cu–Cu pairs at 3.18 Å, all at 3.33 Å, all at 3.47 Å and none at 5.26 Å", "energy_meV_per_magnetic_atom": -8.4}, {"order": "spins opposed in none of the Cu–Cu pairs at 3.18 Å, none at 3.33 Å, all at 3.47 Å and none at 5.26 Å", "energy_meV_per_magnetic_atom": -8.0}, {"order": "spins opposed in none of the Cu–Cu pairs at 3.18 Å, none at 3.33 Å, all at 3.47 Å and all at 5.26 Å", "energy_meV_per_magnetic_atom": -7.9}, {"order": "parallel spins", "energy_meV_per_magnetic_atom": 0}]}, "ground_state": {"method": "r²SCAN+U", "program": "dft", "energy_above_hull_meV_per_atom": 22}, "notes_on_the_results": {"notes": ["By their coarse meshes of k-points, the list's energies can be several meV off.", "Spins are opposed in all of the Cu–Cu pairs at 3.18 Å and in all at 3.33 Å. The spins form alternating (101) layers, 2.1 Å apart.", "This is the lowest state found from 14 collinear starts. The list's distances and energies, per Cu, are from rougher runs with fewer k-points, on the structure relaxed from parallel spins. With the full k-points, and relaxed only where that promised a gain, this state lies 8.5 meV per Cu below parallel spins. Relaxing this order promised next to no gain, so its structure is the one to which the parallel start relaxed. The list leaves out further states, from −3.9 up.", "The electrons with a U may settle in several states, and this is the lowest that a search found in this cell."]}}